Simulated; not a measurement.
{"material": "amorphous SiO₂/largely crystalline HfO₂ with an oxide layer of 50% Lu and 50% Tl", "family": "dipole layers between amorphous silica and largely crystalline hafnia", "design": {"dopant": "Tl", "codopant": "Lu", "share": 50}, "added_cations_1e14_per_cm2": {"Lu": 3.63, "Tl": 3.63}, "method": "Learned potentials made this structure. NEP89 quenched the two films, and PET-MAD relaxed them, and then, with every mass set to 25 u, melted the middle of the stack at 5000 K, held it at 3200 K for 4.5 ps, cooled it to 1400 K in 9 ps and then to 100 K, and relaxed it. r²SCAN at 500 eV (PAW, Γ point, dipole correction) then relaxed it for up to 12 steps, towards 0.12 eV/Å. Atoms tagged 0 stayed where the potentials put them, and those tagged 2 moved as one body. The undoped stacks' and crystalline oxides' values were calculated beforehand in the DFT code, with the same PAW files. A threshold shift is the vacuum step of a blank, which is the same stack with a layer of HfO₂, less this stack's.", "check_against_measurements": "This method missed its check: for six elements, differences between mean shifts were 0.32 V off, where 0.25 was allowed and predicting no change gives 0.44. That supports a large change's direction, and not its size. The other quantities are unchecked. No measured shift was compared for Lu. No measured shift was compared for Tl.", "limits": "There is no silicon channel, gate metal or fixed charge, and the layer was put at the interface by hand. The potentials have no explicit long-range electrostatics. PET-MAD's energies favour large dipoles more than r²SCAN's do, so it probably exaggerates differences between layers. The slab's free faces can set its gap. The melt's height is fixed by an assumed volume for each oxide, which the added thickness mostly repeats.", "note": "This is one small glass. Its step scatters from glass to glass by 0.6 to 1.2 V, depending on the layer, so only the mean of many is a prediction. A state's shares are as the DFT code divides it among the atoms, and another division would give other shares.", "zero_of_the_shifts": "The blank only adds HfO₂ to HfO₂, which should shift nothing, yet its vacuum step lies 0.26 ± 0.05 V from that of the stack with no layer, for an unknown cause. So the zero of these shifts is unsure by about that much, and those from the blank were mostly more negative than the measured ones.", "threshold_shift_of_all_cells_V": {"mean": -0.734, "standard_error": 0.084, "cells": 125, "mean_from_the_stack_with_no_layer": -0.454}, "r2SCAN": {"vacuum_step_hafnia_less_silica_eV": -0.199, "slab_gap_eV": 3.676, "highest_filled_state_shares": {"O": 0.75, "Si": 0.0, "Hf": 0.03, "Lu": 0.02, "Tl": 0.19}, "lowest_empty_state_shares": {"O": 0.45, "Si": 0.0, "Hf": 0.53, "Lu": 0.01, "Tl": 0.01}, "threshold_shift_V": -1.496, "largest_force_left_eV_per_angstrom": 0.063, "dopants": {"Lu": {"effective_coordination_number": 5.19, "oxygen_bond_angstrom": 2.202, "share_of_its_oxygens_on_Si": 0.22, "share_of_its_oxygens_on_Hf": 0.78}, "Tl": {"effective_coordination_number": 3.11, "oxygen_bond_angstrom": 2.637, "share_of_its_oxygens_on_Si": 0.42, "share_of_its_oxygens_on_Hf": 0.67}}, "Si_O_Si_bridges": 46, "oxygens_on_one_Si": 4, "O_O_bonds": 0}, "structure_from_the_learned_potentials": {"cell_angstrom": [10.5, 10.5, 29.0], "elements": "O O O O O Si Si O O O O O O O Si O O Si O O O Si Si Si Si O O Si O O O Si O Si O O O O O O O Si O O O Si O Si O O Si Si O O Si O Si O O Si Si O O O Si O Si O O Si O Si O O O O Hf Hf O Hf Hf O O O O O O O O Hf O O Hf Hf O Hf O Hf Hf O O O Hf O Hf Hf O Hf O Hf O O O O Hf O Hf Hf O Hf O Hf O Hf O O O O O O O O O O O O O O O Hf Hf Hf O O Lu Tl O Lu O O O Tl Lu Tl O Tl O O Lu O", "tags": "0001000011000001111000010111010011111001001001101011111011010011100111102112122122111112222121222111112112221121221212221112111222121122212121121111111111111111", "positions_angstrom": [[8.595, 2.858, 5.169], [7.49, 2.323, 7.479], [4.572, 2.184, 7.763], [4.465, 6.366, 12.036], [8.938, 7.068, 8.42], [7.246, 3.088, 6.07], [4.482, 1.883, 6.174], [7.182, 4.684, 6.352], [8.026, 2.964, 11.539], [4.499, 0.106, 9.529], [0.291, 10.341, 7.833], [3.583, 8.041, 5.717], [9.866, 8.601, 6.127], [5.073, 6.066, 6.281], [10.054, 2.414, 5.771], [9.991, 4.816, 11.539], [1.96, 5.365, 12.027], [4.815, 1.666, 9.281], [4.028, 3.871, 12.408], [5.875, 2.416, 5.49], [7.478, 7.368, 6.319], [3.532, 6.531, 6.321], [8.811, 2.454, 8.401], [4.275, 7.984, 11.864], [6.568, 6.095, 6.856], [8.92, 3.796, 9.265], [1.988, 9.505, 10.26], [4.166, 2.287, 12.014], [2.935, 6.519, 7.842], [3.437, 5.007, 9.932], [10.207, 0.818, 5.433], [3.209, 9.513, 6.305], [3.201, 1.311, 12.81], [10.0, 9.492, 13.749], [0.72, 9.798, 12.644], [3.873, 2.36, 10.398], [9.046, 1.172, 9.32], [2.65, 5.409, 5.507], [6.499, 6.269, 8.477], [6.352, 1.928, 9.767], [4.184, 0.282, 5.929], [2.167, 3.931, 6.048], [0.972, 5.671, 9.535], [8.343, 9.506, 7.946], [10.048, 2.59, 7.381], [7.673, 6.802, 9.498], [5.748, 1.912, 12.293], [9.527, 10.202, 8.843], [7.774, 5.615, 10.615], [0.786, 3.398, 5.345], [3.513, 5.14, 11.559], [1.404, 8.772, 11.603], [9.639, 9.453, 10.274], [4.185, 8.176, 10.234], [0.701, 5.837, 11.124], [2.064, 4.099, 7.683], [3.436, 9.399, 9.474], [0.492, 7.42, 11.401], [1.741, 9.798, 5.709], [8.655, 4.269, 10.765], [8.673, 8.107, 7.151], [3.147, 9.31, 7.907], [0.001, 8.46, 14.888], [5.105, 8.972, 12.759], [8.316, 9.264, 11.266], [3.262, 2.797, 5.644], [2.335, 5.307, 8.753], [7.446, 8.121, 10.457], [7.572, 0.208, 11.403], [6.974, 1.697, 11.254], [8.822, 8.85, 12.748], [0.245, 10.005, 6.243], [3.944, 2.703, 23.764], [7.522, 9.496, 16.187], [5.026, 0.785, 17.701], [1.502, 2.702, 23.825], [5.547, 9.753, 16.48], [2.651, 4.452, 23.399], [9.152, 7.951, 21.811], [0.476, 4.291, 19.445], [0.063, 6.201, 22.301], [9.192, 9.707, 23.761], [10.31, 0.621, 17.591], [6.165, 3.57, 16.064], [10.132, 7.952, 17.674], [7.987, 7.029, 19.333], [8.407, 9.527, 18.95], [9.192, 2.706, 23.763], [6.75, 2.704, 23.818], [2.65, 0.951, 23.398], [6.431, 0.954, 22.0], [6.48, 4.348, 18.812], [7.897, 4.453, 23.392], [4.186, 0.951, 19.609], [1.502, 9.7, 23.824], [0.065, 2.703, 22.295], [9.154, 0.96, 21.807], [9.787, 8.089, 19.698], [9.336, 0.81, 19.362], [4.29, 8.626, 15.526], [5.892, 8.192, 17.831], [2.872, 2.909, 15.696], [2.651, 7.95, 23.401], [2.086, 10.237, 15.855], [4.686, 2.345, 16.3], [5.313, 6.204, 22.291], [6.427, 4.454, 22.001], [7.898, 7.953, 23.393], [5.432, 6.199, 20.244], [7.854, 3.866, 17.238], [3.904, 0.954, 21.813], [2.397, 4.818, 19.39], [6.751, 6.204, 23.816], [3.944, 9.706, 23.77], [7.637, 5.241, 20.064], [3.902, 7.958, 21.814], [4.396, 7.783, 19.138], [7.9, 0.954, 23.39], [1.179, 0.953, 22.009], [0.066, 9.701, 22.294], [8.086, 1.926, 18.147], [4.393, 4.49, 19.512], [7.899, 6.022, 16.617], [5.313, 2.703, 22.292], [1.861, 6.617, 16.093], [5.054, 2.661, 20.251], [2.728, 8.411, 18.27], [1.177, 4.454, 22.013], [1.504, 6.201, 23.831], [3.947, 6.204, 23.767], [9.008, 4.528, 18.827], [6.752, 9.704, 23.819], [0.857, 3.657, 17.59], [4.906, 9.625, 20.082], [9.149, 4.459, 21.808], [3.9, 4.458, 21.811], [9.192, 6.203, 23.772], [5.07, 0.703, 15.103], [1.179, 7.948, 22.012], [1.447, 8.46, 16.693], [5.313, 9.704, 22.295], [7.931, 7.839, 17.423], [0.114, 9.802, 20.212], [6.429, 7.955, 22.002], [8.743, 0.919, 16.205], [4.852, 6.359, 15.381], [0.019, 6.22, 20.198], [2.576, 4.813, 17.072], [10.446, 2.524, 20.17], [2.732, 8.312, 12.452], [4.176, 6.019, 18.028], [10.293, 5.994, 14.824], [3.559, 10.025, 14.029], [0.878, 2.382, 13.565], [2.41, 1.061, 18.973], [7.32, 4.318, 14.001], [3.974, 3.265, 17.95], [8.797, 2.999, 15.716], [1.645, 1.566, 17.152], [9.62, 0.431, 14.34]]}, "structure_after_r2SCAN": {"cell_angstrom": [10.5, 10.5, 29.0], "elements": "O O O O O Si Si O O O O O O O Si O O Si O O O Si Si Si Si O O Si O O O Si O Si O O O O O O O Si O O O Si O Si O O Si Si O O Si O Si O O Si Si O O O Si O Si O O Si O Si O O O O Hf Hf O Hf Hf O O O O O O O O Hf O O Hf Hf O Hf O Hf Hf O O O Hf O Hf Hf O Hf O Hf O O O O Hf O Hf Hf O Hf O Hf O Hf O O O O O O O O O O O O O O O Hf Hf Hf O O Lu Tl O Lu O O O Tl Lu Tl O Tl O O Lu O", "tags": "0001000011000001111000010111010011111001001001101011111011010011100111102112122122111112222121222111112112221121221212221112111222121122212121121111111111111111", "positions_angstrom": [[8.595, 2.858, 5.169], [7.49, 2.323, 7.479], [4.572, 2.184, 7.763], [4.47, 6.365, 12.009], [8.938, 7.068, 8.42], [7.246, 3.088, 6.07], [4.482, 1.883, 6.174], [7.182, 4.684, 6.352], [7.978, 2.97, 11.538], [4.471, 0.108, 9.546], [0.291, 10.341, 7.833], [3.583, 8.041, 5.717], [9.866, 8.601, 6.127], [5.073, 6.066, 6.281], [10.054, 2.414, 5.771], [9.988, 4.781, 11.509], [1.95, 5.38, 11.998], [4.799, 1.662, 9.28], [4.005, 3.87, 12.393], [5.875, 2.416, 5.49], [7.478, 7.368, 6.319], [3.532, 6.531, 6.321], [8.811, 2.454, 8.401], [4.236, 7.974, 11.829], [6.568, 6.095, 6.856], [8.886, 3.795, 9.263], [1.951, 9.493, 10.241], [4.117, 2.289, 11.982], [2.935, 6.519, 7.842], [3.436, 5.008, 9.921], [10.207, 0.818, 5.433], [3.209, 9.513, 6.305], [3.105, 1.327, 12.73], [9.926, 9.486, 13.688], [0.692, 9.758, 12.623], [3.848, 2.383, 10.364], [9.053, 1.173, 9.312], [2.65, 5.409, 5.507], [6.499, 6.269, 8.477], [6.337, 1.921, 9.756], [4.184, 0.282, 5.929], [2.167, 3.931, 6.048], [0.963, 5.66, 9.515], [8.343, 9.506, 7.946], [10.048, 2.59, 7.381], [7.668, 6.806, 9.494], [5.689, 1.897, 12.267], [9.527, 10.202, 8.843], [7.784, 5.631, 10.612], [0.786, 3.398, 5.345], [3.505, 5.146, 11.548], [1.349, 8.736, 11.564], [9.618, 9.452, 10.268], [4.143, 8.152, 10.197], [0.678, 5.819, 11.104], [2.064, 4.099, 7.683], [3.41, 9.4, 9.476], [0.424, 7.398, 11.353], [1.741, 9.798, 5.709], [8.628, 4.261, 10.769], [8.673, 8.107, 7.151], [3.147, 9.31, 7.907], [-0.135, 8.428, 14.816], [5.016, 9.026, 12.685], [8.27, 9.271, 11.234], [3.262, 2.797, 5.644], [2.335, 5.307, 8.753], [7.405, 8.14, 10.411], [7.549, 0.219, 11.387], [6.934, 1.702, 11.255], [8.765, 8.817, 12.697], [0.245, 10.005, 6.243], [3.695, 2.643, 23.611], [7.323, 9.47, 16.041], [4.781, 0.743, 17.559], [1.254, 2.642, 23.672], [5.353, 9.726, 16.354], [2.403, 4.392, 23.246], [8.903, 7.892, 21.657], [0.228, 4.232, 19.301], [-0.186, 6.141, 22.147], [8.944, 9.647, 23.608], [10.081, 0.575, 17.445], [5.926, 3.521, 15.928], [9.93, 7.899, 17.536], [7.766, 6.971, 19.162], [8.176, 9.463, 18.801], [8.943, 2.646, 23.61], [6.502, 2.644, 23.665], [2.402, 0.892, 23.245], [6.183, 0.894, 21.847], [6.245, 4.304, 18.667], [7.649, 4.394, 23.239], [3.963, 0.884, 19.477], [1.253, 9.64, 23.67], [-0.184, 2.644, 22.142], [8.906, 0.9, 21.654], [9.555, 8.028, 19.558], [9.094, 0.748, 19.221], [4.091, 8.604, 15.407], [5.684, 8.144, 17.681], [2.626, 2.857, 15.534], [2.402, 7.891, 23.248], [1.898, 10.214, 15.736], [4.454, 2.3, 16.155], [5.064, 6.144, 22.137], [6.178, 4.394, 21.848], [7.65, 7.893, 23.24], [5.192, 6.143, 20.088], [7.622, 3.826, 17.1], [3.655, 0.894, 21.66], [2.149, 4.777, 19.22], [6.502, 6.144, 23.663], [3.696, 9.646, 23.617], [7.395, 5.201, 19.916], [3.654, 7.898, 21.66], [4.189, 7.726, 18.998], [7.652, 0.894, 23.237], [0.931, 0.893, 21.856], [-0.182, 9.642, 22.141], [7.851, 1.876, 17.985], [4.145, 4.428, 19.362], [7.7, 5.981, 16.459], [5.065, 2.644, 22.138], [1.671, 6.578, 15.966], [4.816, 2.606, 20.094], [2.528, 8.367, 18.135], [0.929, 4.394, 21.86], [1.255, 6.141, 23.678], [3.698, 6.144, 23.614], [8.768, 4.488, 18.684], [6.503, 9.645, 23.665], [0.601, 3.59, 17.443], [4.692, 9.563, 19.933], [8.9, 4.4, 21.655], [3.651, 4.398, 21.658], [8.944, 6.143, 23.619], [4.898, 0.671, 14.976], [0.931, 7.888, 21.859], [1.247, 8.417, 16.57], [5.064, 9.645, 22.142], [7.722, 7.814, 17.27], [-0.134, 9.752, 20.059], [6.18, 7.895, 21.848], [8.516, 0.908, 16.044], [4.598, 6.327, 15.374], [-0.218, 6.159, 20.048], [2.321, 4.735, 16.922], [10.201, 2.463, 20.015], [2.67, 8.236, 12.394], [3.943, 5.964, 17.866], [10.073, 5.957, 14.762], [3.36, 10.014, 13.938], [0.827, 2.456, 13.551], [2.188, 0.998, 18.852], [7.095, 4.503, 13.935], [3.727, 3.213, 17.794], [8.544, 2.987, 15.555], [1.422, 1.501, 17.041], [9.524, 0.425, 14.24]]}, "run_times": ["melt and quench of 2 cells with the learned potential PET-MAD, 64 runs (160 atoms): 1,968 to 5,215 s each on 4 vCPUs (AMD EPYC, Intel Xeon).", "r²SCAN relaxation, 125 runs (160 atoms): 128 to 1,288 s each on 16 vCPUs (AMD EPYC, Intel Xeon).", "HSE06 single point, 4 runs (160 atoms): 514 to 918 s each on 16 vCPUs (AMD EPYC, Intel Xeon)."]}